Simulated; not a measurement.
{"formula": "Cu2GaAlTe4", "space_group": "I-4", "property": "point defect", "of": {"defect": "Mg on Ga's site"}, "method": {"name": "HSE06 supercell at one k-point, with the atoms held where r²SCAN+rVV10 left them after a search in PBEsol, and corrected for its size", "program": "VASP 6.6.1, with our DFT code for the band gap and the permittivities, and pydefect 0.10.1 for the correction", "known_error": "Only two deep acceptors' levels were checked, which were 0.06 and 0.13 eV deeper than measured."}, "notes": ["Charges from +1 to −1 were calculated, in a supercell of 48 atoms whose images lie 11.2 Å apart. There, at one mean-value k-point, away from Γ, VASP relaxed six defect structures with PBEsol, and then, with r²SCAN+rVV10, the best at each charge that the defect held. A relaxation stops, often at its first step in the second functional, once it is predicted to gain under 4 meV more in the first or 8 meV in the second, and that gain is counted. One that runs out of steps may have up to 50 meV left. The size correction (after Kumagai and Oba) uses a static permittivity of 11.4 to 12.0 by axis.", "Only the nearest neighbours are listed, so longer bonds may be left out.", "A shallow level's depth isn't the hybrid's own, since the model takes its mass and permittivity from the study in r²SCAN.", "The remaining notes are on the crystal's structure and ground state.", "r²SCAN+rVV10 puts Cu's and Ag's filled d levels too high, so such a compound's gap is typically 0.6 to 1.1 eV too narrow, and can close.", "With spin–orbit coupling a gap in r²SCAN+rVV10 is usually too narrow, so it needn't be nearer the real one than the gap without."], "caution": "Some of these results are doubtful; see the notes after them.", "structure": {"cell": {"a": 6.009, "c": 11.95}, "sites": [["Cu", "2a", 0, 0, 0], ["Cu", "2c", 0, 0.5, 0.25], ["Ga", "2b", 0, 0, 0.5], ["Al", "2d", 0, 0.5, 0.75], ["Te", "8g", 0.2395, 0.2497, 0.1253]], "relaxed_in": "r²SCAN+rVV10", "starting_structure": "a calculated one from the Open Quantum Materials Database"}, "values": {"host_band_gap_eV": 1.59, "stable_charges": [0, -1], "transition_levels": [{"charges": "0/-1", "above_valence_band_eV": 0.04, "below_conduction_band_eV": 1.55, "kind": "shallow acceptor"}]}, "ground_state": {"method": "r²SCAN+rVV10", "program": "our DFT code", "energy_above_hull_meV_per_atom": 1, "magnetic_order": "none"}, "notes_on_the_results": {"notes": ["VASP then ran HSE06 on two of the defect's structures and on the perfect cell, with the atoms held. Those are the states that were stable in r²SCAN or might become so, and the hybrid hasn't tested any other charge. The valence-band top is the perfect cell's highest level, moved by r²SCAN's step from its k-point to the true top, and the gap of 1.6 eV is HSE06's by our DFT code. These values leave out spin–orbit coupling, which narrows the ground state's gap by 0.16 eV.", "As the Fermi level rises through the gap, the defect's charge goes from 0 to −1. (0/−1) is shallow: no deeper state of its hole was found, and a hydrogen-like model with a calculated band mass of 0.38 free-electron masses binds it by roughly 0.038 eV. No positive state was found to be stable in the gap.", "Counting from the valence-band top, the study from r²SCAN+rVV10's energies, in the same gap, has (0/−1) shallow, about 0.038 eV from the valence-band top by a hydrogen-like model.", "At a charge of −1, it has 4 Te at 2.72 Å, where Ga had 4 Te at 2.64 Å.", "In HSE06 some of the charge is in a band at a charge of 0, so that state is left out.", "These further numbers aren't settled. A state at a charge of 0 isn't counted, since some of the charge is in a band. If it is counted, then by HSE06's own states, at 0 and −1, (0/−1) lies 0.11 eV above the valence-band top. The energy of so spread a hole depends on the cell. At its one k-point, the perfect crystal's highest filled level lies 0.17 eV below the valence-band top, and the hole gains up to 0.10 eV by exchange with itself."]}, "run_times": {"this_property": ["Our DFT code, r²SCAN single point, 2 runs (8 atoms): 13 s (4×4×4 k-mesh) and 22 s (200 k-points) on 4 vCPUs.", "Our DFT code, r²SCAN single point with band energies, 3 runs (8 atoms): from 12 s (5×5×5 k-mesh, bands at 4 k-points) to 27 s (4×4×4 k-mesh, bands at 62 k-points) on 4 vCPUs (AMD EPYC), summing to 55 s.", "Our DFT code, HSE06 single point with band energies (8 atoms, 75 k-points, bands at 4 k-points): 96 s on 16 vCPUs (AMD EPYC).", "Our DFT code, r²SCAN DFPT Γ-point phonons, permittivity and Born charges with their ground state (8 atoms, 5×5×5 k-mesh, 8×8×8 k-mesh for the density and further k-points of its own for the field's response): 89 s on 16 vCPUs (AMD EPYC).", "pydefect, finite-size charge corrections, 6 runs: 2 to 3 s each on 4 vCPUs, summing to 15 s.", "Its runs, timed or not, include those on the perfect crystal, and the semilocal search for the defect's structures."]}}